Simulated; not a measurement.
{"formula": "YSn5", "space_group": "Pmmn", "property": "optical response and colour of a metal", "method": {"name": "r²SCAN", "program": "dft", "known_error": "In our tests on 21 metals, its reflectance near 633 nm missed the measured one by 4 percentage points in the median, but by 19 to 28 in copper, TiN and AuAl₂, and in an earlier test by 38 in VN."}, "notes": ["The spectrum is that of independent particles, without local fields or spin–orbit coupling. The free electrons' damping isn't calculated, but taken as 0.1 eV. The transitions between bands are smeared by 0.1 eV, and their lifetimes, which would smooth peaks and dips, are left out.", "A reflectance is a flat surface's at normal incidence, and the colour is that of its mirror reflection in daylight. They and ε are means over polarisations. The film is free-standing and has that mean ε, and the sunlight is AM1.5G. The sphere is far smaller than the wavelength, and a value for a range is a mean over photon energy.", "The lowest plasmon is taken as the first energy at which ε₁ rises through zero with an ε₂ under 2, or under 5 if that zero is sharp. The strongest peak of energy loss can lie far higher. Over 8 eV ε₁ often grazes zero, so the plasmon can be many eV wide, and another zero could have counted. Its energy hasn't been tested against measurement.", "The remaining notes are on the crystal's structure and ground state.", "r²SCAN puts grey tin, the reference for Sn, about 0.1 eV per atom too far below white tin, the metal (against the real difference in Mehl et al., arXiv:2010.07168). So a metal's formation energy can be about 0.1 eV too high for each Sn atom, as our fit to measured intermetallics also finds, with a wide scatter. That changes its energy above the hull only where elemental Sn is a competing phase."], "values": {"unscreened_plasma_energy_of_free_electrons_eV": 4.84, "least_unscreened_plasma_energy_over_polarisations_eV": 4.05, "polarisation_of_plasmon_and_onset": "along a", "lowest_plasmon_eV": 13.79, "interband_onset_eV": null, "reflectance_percent": {"450 nm": 74, "550 nm": 76, "633 nm": 74, "650 nm": 74}, "permittivity_at_633_nm": {"ε1": -22, "ε2": 39}, "interband_ε2": {"0.5 eV": 123, "0.75 eV": 80, "1 eV": 73, "1.25 eV": 67, "1.5 eV": 55, "2 eV": 37, "3 eV": 15, "5 eV": 4.4}, "plasmonic_quality_−ε1/ε2_at_633_nm": 0.57, "colour_CIELAB": {"L*": 89, "a*": -1, "b*": 1, "C*": 1}, "sunlight_absorbed_by_an_opaque_piece_percent": 25, "daylight_through_a_10_nm_film_percent": 10, "width_of_hyperbolic_range_eV": 0.0, "absorption_of_a_small_sphere_in_water_um2_per_um3": {"400 to 700 nm": 7.9, "700 to 1350 nm": 2.3}, "mean_interband_ε2_from_800_to_2500_nm": 77}, "structure": {"origin_choice": 2, "cell": {"a": 4.254, "b": 11.328, "c": 6.569}, "sites": [["Y", "2a", 0.25, 0.25, 0.0965], ["Sn", "2a", 0.25, 0.25, 0.6128], ["Sn", "4e", 0.25, 0.5659, 0.1426], ["Sn", "4e", 0.25, 0.604, 0.62]], "relaxed_in": "r²SCAN", "starting_structure": "a calculated one from the Alexandria database"}, "ground_state": {"method": "r²SCAN", "program": "dft", "energy_above_hull_meV_per_atom": 132, "magnetic_order": "none"}, "notes_on_the_results": {"notes": ["The free electrons' plasma energy is 4.84 eV (5.2 along a, 4.1 along b and 5.2 along c). The plasmon is given for light polarised along a, where the crystal conducts best. With the transitions between bands, the lowest plasmon lies at 13.79 eV, where that polarisation's ε₁ rises through zero and ε₂, with the free electrons' part, is 0.16.", "For light polarised along a, the ε₂ of the transitions between bands is already over 1 at 0.3 eV, the lowest energy that is looked at, so no onset is given. A clear window, in which it stays under 1 just above the plasmon, is looked for only where the plasmon lies under 5 eV.", "At 633 nm, depending on the polarisation, it reflects 71% along a, 75% along b and 77% along c, a contrast of 7 points by the unrounded values.", "The absorption of a small sphere of it in water has no strong, clear peak between 0.5 and 5 eV, but rises to 67 μm² per μm³ by 5 eV. The sphere's plasmon needs ε₁ near −3.5 and a small ε₂."]}, "run_times": {"this_property": ["r²SCAN single point with independent-particle optics (12 atoms, 192 k-points, 96-point k-mesh for the optics, 181 bands, k·p interpolation between the k-points): 2.6 min on 4 vCPUs (Intel Xeon)."]}}